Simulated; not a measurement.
{"formula": "Sr3Mg2Cu2P4", "space_group": "P-3m1", "property": "lattice thermal conductivity", "of": {"temperature_K": 600}, "method": {"name": "the phonons' Boltzmann equation with three-phonon, four-phonon and isotope scattering, and wave-like tunnelling between branches, on forces from r²SCAN", "program": "The DFT code, phono3py 4.13 and FourPhonon 1.3, with our own scripts for the force constants", "known_error": "In our test of r²SCAN near 300 K on 44 crystals that are bonded in three dimensions, it lay typically 13% above single crystals' measured values and 50% above polycrystals', and one in ten was off by a factor of 2."}, "notes": ["The crystal is taken as perfectly ordered, and any mixing of its elements on one kind of site, as in a solid solution, would usually lower the conductivity, and greatly if their masses differ widely.", "The conductivity is a mean over directions, for the perfect lattice as it is at 0 K, whether or not that survives to this temperature.", "The force constants were fitted to the forces in 92 randomly displaced supercells, with Born charges found by perturbation theory with r²SCAN.", "The strongest bonds set the cubic forces' share, which says little of a loosely held atom.", "The carriers' medians are weighted by the heat that each mode carries, and that of the free path needn't be the product of the other two. These medians follow whichever modes still carry the heat, so more scattering can raise them.", "Branches are counted from the lowest at each wavevector.", "The phonons' mesh has 675 wavevectors, and a listed mode's share of the heat is that of all its equivalent wavevectors together. The modes nearest Γ also stand for the longer waves that the mesh misses, so their shares, and those of the lowest frequencies, depend on the mesh.", "Tunnelling between branches is in the conductivity, and is left out of the shares of the heat and of the medians.", "An element's sites are numbered in the order in which the structure lists them.", "Wavevectors q are in the reciprocal axes of the conventional cell."], "values": {"conductivity_W_per_m_K": 2.1, "conductivity_by_axis_W_per_m_K": {"a": 2.3, "b": 2.3, "c": 1.6}, "isotopically_pure_conductivity_W_per_m_K": 2.1, "conductivity_in_100_nm_grains_W_per_m_K": 1.7, "conductivity_by_axis_within_one_100_nm_grain_W_per_m_K": {"a": 2.0, "b": 2.0, "c": 1.2}, "frequency_below_which_heat_is_carried_in_100_nm_grains_cm-1": {"50%": 78, "90%": 199}, "percent_of_heat_by_the_lowest_three_branches_in_100_nm_grains": 47, "lattice_thermal_diffusivity_mm2_per_s": 1.1, "isochoric_heat_capacity_MJ_per_m3_K": 1.86, "heat_carriers": {"median_free_path_nm": 12, "median_speed_km_per_s": 2.6, "median_lifetime_ps": 4.3, "percent_of_heat_capacity_that_carries_half_the_heat": 1.6}, "frequency_below_which_heat_is_carried_cm-1": {"50%": 70, "90%": 187}, "percent_of_heat_by_frequency_cm-1": {"0 to 25": 9, "25 to 50": 24, "50 to 75": 22, "75 to 100": 20, "100 to 125": 7, "125 to 150": 4, "150 to 175": 2, "175 to 200": 4, "200 to 225": 4, "over 225": 4}, "percent_of_heat_by_branch": {"1": 20, "2": 18, "3": 16, "4": 6, "5": 7, "6": 5, "7 to 33": 28}, "modes_that_carry_the_most_heat": [{"branch": 3, "at": "q = (1/15, 0, 0)", "equivalent_wavevectors": 6, "frequency_cm-1": 36, "speed_km_per_s": 5.6, "lifetime_ps": 11, "percent_of_heat": 4.6}, {"branch": 1, "at": "q = (1/15, 0, 0)", "equivalent_wavevectors": 6, "frequency_cm-1": 21, "speed_km_per_s": 3.4, "lifetime_ps": 22, "percent_of_heat": 3.3}, {"branch": 3, "at": "q = (0, 0, 1/3)", "equivalent_wavevectors": 2, "frequency_cm-1": 37, "speed_km_per_s": 5.0, "lifetime_ps": 21, "percent_of_heat": 3.3}, {"branch": 2, "at": "q = (1/15, 0, 0)", "equivalent_wavevectors": 6, "frequency_cm-1": 22, "speed_km_per_s": 3.4, "lifetime_ps": 21, "percent_of_heat": 3.2}, {"branch": 1, "at": "q = (0, 1/15, 1/3)", "equivalent_wavevectors": 6, "frequency_cm-1": 31, "speed_km_per_s": 3.1, "lifetime_ps": 16, "percent_of_heat": 2.1}, {"branch": 1, "at": "q = (1/15, 0, 1/3)", "equivalent_wavevectors": 6, "frequency_cm-1": 31, "speed_km_per_s": 3.1, "lifetime_ps": 16, "percent_of_heat": 2.1}, {"branch": 5, "at": "q = (1/15, 1/15, 1/3)", "equivalent_wavevectors": 12, "frequency_cm-1": 70, "speed_km_per_s": 4.6, "lifetime_ps": 4.3, "percent_of_heat": 1.9}, {"branch": 2, "at": "q = (1/15, 0, 1/3)", "equivalent_wavevectors": 6, "frequency_cm-1": 31, "speed_km_per_s": 3.2, "lifetime_ps": 10, "percent_of_heat": 1.4}], "heat_capacity_weighted_anharmonic_linewidth_percent_of_frequency": 3.5, "cubic_forces_at_classical_thermal_displacements_percent_of_harmonic": 27, "four_phonon_percent_of_heat_carrying_phonons_scattering": 12, "tunnelling_percent_of_conductivity": 9}, "structure": {"cell": {"a": 4.19, "c": 15.743}, "sites": [["Sr", "1a", 0, 0, 0], ["Sr", "2c", 0, 0, 0.2664], ["Mg", "2d", "1/3", "2/3", 0.4406], ["Cu", "2d", "1/3", "2/3", 0.8665], ["P", "2d", "1/3", "2/3", 0.1332], ["P", "2d", "1/3", "2/3", 0.6093]], "relaxed_in": "r²SCAN", "starting_structure": "a calculated one, made by putting other elements into a structure from the Materials Project or the Crystallography Open Database and relaxing it with the learned potential PET-OMat"}, "ground_state": {"method": "r²SCAN", "program": "dft", "energy_above_hull_meV_per_atom": 11, "magnetic_order": "none"}, "notes_on_the_results": {"notes": ["The conductivity would be 13% higher without four-phonon scattering, and unchanged in the relaxation-time approximation.", "Our own correction for the longest sound waves, which phono3py's mesh samples poorly, gives 10% of the conductivity.", "The grains' walls are taken to scatter every phonon. The conductivity in grains includes 0.20 W/(m K) of tunnelling, which was calculated again with the walls' scattering added to the modes' widths. The values by axis within one grain include tunnelling.", "Tunnelling isn't calculated again for the mean values without four-phonon scattering and with one isotope of each element, but is held at 0.19 W/(m K).", "By the fitted force constants, the lowest optical mode at Γ is 65 cm⁻¹, moving the atoms mostly perpendicular to c, with 52% of its kinetic energy on Sr (52% on Sr2), 33% on Cu and 14% on P (11% on P1); and the lowest mode of the waves that double the cell, at A, is 35 cm⁻¹, moving the atoms mostly perpendicular to c, with 49% of its kinetic energy on Sr (29% on Sr1 and 21% on Sr2), 34% on Cu and 16% on P (15% on P1). Under 40 cm⁻¹ the fit can be off by tens of cm⁻¹, and can hide a weak instability. A mode can be low because its atoms are heavy, so these shares needn't show which atom is held most loosely.", "A separate calculation of its harmonic spectrum, by frozen waves, found no imaginary mode at its own wavevectors.", "The remaining notes are on the crystal's structure and ground state.", "At its size, the gap in r²SCAN is typically 20 to 40% too narrow, by our tests, and can be under half the real one."]}, "run_times": {"this_property": ["Drawing of randomly displaced supercells: 1 s on 4 vCPUs (AMD EPYC).", "r²SCAN single point, 64 runs: from 6 s (55 atoms, 4 k-points) to 33 s (55 atoms, 24 k-points) on 16 vCPUs (AMD EPYC), summing to 12 min.", "r²SCAN single point, 32 runs: from 20 s (33 atoms, 9 k-points) to 34 s (44 atoms, 6 k-points) on 4 vCPUs (AMD EPYC), summing to 14 min.", "r²SCAN DFPT permittivity and Born charges with their ground state (11 atoms, 144 k-points, 576-point k-mesh for the density and further k-points of its own for the field's response): 68 s on 16 vCPUs (AMD EPYC).", "phono3py and FourPhonon, phonon Boltzmann transport with three-phonon scattering and randomly sampled four-phonon processes, after a fit of force constants to given forces (11 atoms, 675 three-phonon q-points): 2.9 min on 16 vCPUs (AMD EPYC).", "Together these used 5.3 vCPU-hours."]}}